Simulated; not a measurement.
{"formula": "Sr3Hg2Sb4", "space_group": "C2/m", "property": "Bader charges", "method": {"name": "r²SCAN+rVV10, with Bader's analysis of the density", "program": "our DFT code", "known_error": "In our tests on over 100 crystals, our DFT code's and VASP's mean charges of an element differed by 0.01 e in the median, and by about 0.3 e at most, in perchlorates, where our DFT code's match a calculation with all the electrons."}, "notes": ["Sites are numbered by element in the order of the structure's list, and are given only where an element's atoms differ by 0.05 e or more.", "A Bader charge is not an oxidation state: in a salt it's usually smaller, and in an alloy it also counts how the atoms share the space.", "Our own script averages the atoms' charges, and gives any maximum of the density on a bond between two like atoms of a non-metal or metalloid to those atoms.", "Electrons between the atoms, as in an electride, count as an atom's unless the density has a maximum there.", "The values leave out spin–orbit coupling."], "values": {"mean_charges_e": {"Sr": 1.41, "Hg": -0.38, "Sb": -0.87}, "charges_of_unlike_sites_e": {"Sb1": -0.79, "Sb2": -0.94}, "mean_basin_volumes_Å3": {"Sr": 20.3, "Hg": 28.6, "Sb": 40.0}}, "structure": {"cell": {"a": 17.213, "b": 4.791, "c": 7.3, "beta": 112.52}, "sites": [["Sr", "2a", 0, 0, 0], ["Sr", "4i", 0.1404, 0, 0.6144], ["Hg", "4i", 0.3395, 0, 0.0154], ["Sb", "4i", 0.2098, 0, 0.2219], ["Sb", "4i", 0.4898, 0, 0.6823]], "relaxed_in": "r²SCAN+rVV10", "starting_structure": "a calculated one from the Open Quantum Materials Database"}, "ground_state": {"method": "r²SCAN+rVV10", "program": "our DFT code", "energy_above_hull_meV_per_atom": 0, "magnetic_order": "none"}, "run_times": {"this_property": ["Our DFT code, r²SCAN+rVV10 single point with Bader charges (9 atoms, 392 k-points): 18 s on 16 vCPUs (Intel Xeon)."]}}